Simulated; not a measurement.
{"formula": "SmMoO4Cl", "space_group": "C2/m", "property": "vacancy", "of": {"defect": "O vacancy", "site": ["O", "4i", 0.4617, 0, 0.2053], "charge": 0}, "method": {"name": "r²SCAN supercell, relaxed in a fixed cell", "program": "our DFT code", "known_error": "In 25 pure metals the vacancy's energy was 0.3 eV from the measured one on average and up to 1.1 eV off, and O's in twelve oxides 0.8 eV and up to 1.9; no alloy or metallic compound was checked, and of magnetic compounds only two oxides, whose O vacancies were 0.3 and 0.9 eV too high."}, "notes": ["It is in a supercell of 84 atoms that repeats every 10.4 Å.", "The 4f electrons of Sm are held in the core, so a vacancy's electrons or holes can't change their number here. If they do in the real crystal, the vacancy takes less energy.", "In the compound the chemical potential of O is at most its element's, and wherever it is lower, the vacancy costs less by as much.", "Only the neutral defect was calculated, though in a crystal with a gap a charged one may cost less.", "An element's sites are numbered in the order in which the structure lists them.", "The remaining notes are on the crystal's structure and ground state.", "Sm is calculated as trivalent, with its 4f electrons held in the core, so their moment and levels are left out. Its PAW file is pslibrary's, regenerated with an added f projector that was set by agreement with VASP.", "Sm's empty 4f level may really lie below the conduction band, and narrow the gap.", "The gap in r²SCAN is usually too narrow, unless a real 4f level lies inside it."], "values": {"formation_energy_with_its_atom_put_in_its_element_eV": 5.32, "the_same_with_no_atom_moved_eV": 5.57, "element_as": "O₂ molecules", "change_of_net_moment_without_4f_moments_muB": 0.0}, "structure": {"cell": {"a": 10.383, "b": 7.38, "c": 6.918, "beta": 106.84}, "sites": [["Sm", "4i", 0.2229, 0, 0.1125], ["Mo", "4i", 0.3626, 0, 0.7324], ["O", "4i", 0.2947, 0, 0.4709], ["O", "4i", 0.4617, 0, 0.2053], ["O", "8j", 0.1969, 0.3142, 0.1513], ["Cl", "4i", 0.0104, 0, 0.7621]], "relaxed_in": "r²SCAN", "starting_structure": "a calculated one from the Materials Project"}, "ground_state": {"method": "r²SCAN", "program": "our DFT code", "energy_above_hull_meV_per_atom": 0, "magnetic_order_without_4f_moments": "none"}, "notes_on_the_results": {"notes": ["Of the sites that DFT relaxed, the cheapest is O2.", "Relaxing moves the nearest atom, Mo, by 0.13 Å outwards.", "The crystal's gap in r²SCAN is 3.07 eV, and the vacancy leaves 2.0 electrons in it, about 1.9 eV above the valence band.", "A learned potential (PET-OMat) gave DFT its first guesses. It also pushed the atoms around this vacancy to look for other minima, and the lowest that it reached in that way led DFT to the form that counts. Such a search can miss a still lower one. Also relaxed: O2 from its first guess, 0.06 eV higher (its largest move is O's 0.24 Å and its highest filled level lies about 2.2 eV above the valence band); O1, 0.08 eV higher (its largest move is O's 0.22 Å and its highest filled level lies about 2.2 eV above the valence band); O3, 0.08 eV higher (its largest move is O's 0.24 Å and its highest filled level lies about 1.8 eV above the valence band)."]}, "run_times": {"this_property": ["The learned potential PET-OMat, relaxations of a supercell with a vacancy (83 atoms, 3 defect positions): 2.2 min on 16 vCPUs (AMD EPYC).", "Our DFT code, r²SCAN relaxation in a fixed cell, 6 runs (5 k-points): from 33 s (83 atoms, 7 steps) to 88 s (83 atoms, 13 steps) on 16 vCPUs (AMD EPYC), summing to 5.9 min.", "Our DFT code, r²SCAN single point, 15 runs (83 atoms): from 16 s (5 k-points) to 1.9 min (12 k-points, spin-polarised) on 16 vCPUs, summing to 13 min.", "Our DFT code, r²SCAN single point, 2 runs (14 atoms): 11 s (30 k-points) and 12 s (72 k-points) on 4 vCPUs (AMD EPYC).", "Together these used 5.6 vCPU-hours.", "Its runs, timed or not, include those on the perfect crystal, but not any shared ones behind its element's energy."]}}